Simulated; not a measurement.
{"formula": "K2IrCuH6", "space_group": "P-3m1", "property": "electric field gradients and quadrupole couplings", "method": {"name": "r²SCAN", "program": "dft", "known_error": "These runs use's own PAW data, which differ from the ground state's."}, "notes": ["The gradients are for atoms at rest. Vzz is the tensor's principal value of largest size. A coupling is the size of eQVzz/h, for the isotope's tabulated quadrupole moment Q (Stone, IAEA, INDC(NDS)-0833, 2021).", "Spin–orbit coupling is left out, which can move the gradients at and beside Ir. In our tests it moved some heavy elements' by next to nothing, and Bi's in Bi₂Se₃ by over half.", "Our tests had no ²H.", "The remaining notes are on the crystal's structure and ground state.", "The gap in r²SCAN is typically 20 to 30% too narrow, by our tests."], "values": {"sites": {"K": {"Vzz_1e21_V_per_m2": 2.37, "asymmetry": 0.0, "isotope": "39K", "quadrupole_coupling_size_MHz": 3.45, "highest_NQR_line_MHz": 1.73}, "Ir": {"Vzz_1e21_V_per_m2": 0.31, "asymmetry": 0.0, "Vzz_axis": "along c", "isotope": "191Ir", "quadrupole_coupling_size_MHz": 6.04, "highest_NQR_line_MHz": 3.02}, "Cu": {"Vzz_1e21_V_per_m2": -10.5, "asymmetry": 0.0, "isotope": "63Cu", "quadrupole_coupling_size_MHz": 56.1, "highest_NQR_line_MHz": 28.0}, "H": {"Vzz_1e21_V_per_m2": 1.09, "asymmetry": 0.08, "isotope": "2H", "quadrupole_coupling_size_MHz": 0.075, "highest_NQR_line_MHz": 0.058}}}, "structure": {"cell": {"a": 5.679, "c": 4.946}, "sites": [["K", "2d", "1/3", "2/3", 0.2369], ["Ir", "1a", 0, 0, 0], ["Cu", "1b", 0, 0, 0.5], ["H", "6i", 0.1371, 0.8629, 0.7954]], "relaxed_in": "r²SCAN", "starting_structure": "a calculated one from the Alexandria database"}, "ground_state": {"method": "r²SCAN", "program": "dft", "energy_above_hull_meV_per_atom": 22, "magnetic_order": "none"}, "notes_on_the_results": {"notes": ["By Löwdin's projections in the DFT code, Ir's d orbitals hold 8.16 electrons, and dxy + dx²−y² − (dxz + dyz)/2 − dz² is +0.16, with z along the axis of Vzz. These counts move charge from anions to cations, so they compare only between sites with like neighbours, and to about 0.03 electron. A positive imbalance makes Vzz more positive, but uneven p orbitals, which aren't counted, often outweigh it.", "The gradient at Ir is less sure than the known error says."]}, "run_times": {"this_property": ["r²SCAN single point with electric field gradients (10 atoms, 384 k-points): 11 s on 4 vCPUs (Intel Xeon).", "r²SCAN single point (10 atoms, 384 k-points): 8 s on 4 vCPUs (Intel Xeon).", "Together these used 76 vCPU-seconds."]}}